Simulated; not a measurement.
{"formula": "CuAu4", "space_group": "I4/mmm", "property": "relaxed structure and formation energy", "method": {"name": "r²SCAN", "program": "dft", "known_error": "On alloys and other crystals with few anions or none in our tests, it missed measured formation enthalpies by 0.05 eV per atom and volumes by 1.5% on average. Its competing phases and elements may have used one too. Put on one zero, their energies agreed within 0.13 meV per atom in nine of ten, but about one magnetic run in fifty ended in another state."}, "notes": ["A learned potential took the relaxation's first steps, and DFT finished it. No distortion of lower symmetry was looked for, except any that an order of spins or orbitals brings, so the crystal may be unstable against one.", "The values with spin–orbit coupling rest on a further run, with no atom moved. All the others leave it out.", "The hull is built from a list of measured and predicted phases of these elements, in the same method. Most of those were relaxed by a learned potential and then loosely by DFT, which in a few left the potential's cell as it was.", "In our tests the cohesive energies of 22 transition metals missed by 0.4 eV per atom on average, and a compound carries its elements' errors in proportion.", "The states at the Fermi level are averaged over about 0.1 eV.", "A label such as Au1 counts that element's sites, in the structure's order.", "The formation energy is relative to fcc Cu and fcc Au."], "caution": "Some of these results are doubtful; see the notes after them.", "structure": {"cell": {"a": 2.933, "c": 18.982}, "sites": [["Cu", "2a", 0, 0, 0], ["Au", "4e", 0, 0, 0.1963], ["Au", "4e", 0, 0, 0.4121]], "relaxed_in": "r²SCAN", "before_relaxation": {"source": "a calculated one from the Alexandria database", "space_group": "I4/mmm", "cell": {"a": 2.91, "c": 19.991}, "sites": [["Cu", "2a", 0, 0, 0], ["Au", "4e", 0, 0, 0.1967], ["Au", "4e", 0, 0, 0.4111]]}}, "values": {"formation_energy_eV_per_atom": -0.026, "energy_above_hull_meV_per_atom": 1, "cohesive_energy_eV_per_atom": 3.54, "band_gap_eV": 0.0, "states_at_fermi_level_per_eV_per_atom": 0.27, "unenhanced_sommerfeld_coefficient_mJ_per_K2_per_mol_of_atoms": 0.64, "density_g_per_cm3": 17.31, "volume_Å3_per_atom": 16.33, "magnetic_order": "none", "formation_energy_with_spin_orbit_eV_per_atom": -0.029, "band_gap_with_spin_orbit_eV": 0.0, "states_at_fermi_level_with_spin_orbit_per_eV_per_atom": 0.28, "dimensions_of_bonding": 3, "is_polar": false, "nearest_neighbours_Å": {"Cu–Au": 2.66, "Au–Au": 2.91}, "neighbours": {"Cu": "8 Au at 2.66 Å and 4 Cu at 2.93 Å [cuboctahedron]", "Au1": "12 Au (4 at 2.91, 4 at 2.92 and 4 at 2.93 Å) [cuboctahedron]", "Au2": "4 Cu at 2.66 Å and 8 Au (4 at 2.92 and 4 at 2.93 Å)"}, "lowest_mixture_of_other_formulas": [{"formula": "CuAu2", "space_group": "I4/mmm", "share_of_atoms": 0.6, "formation_energy_eV_per_atom": -0.046, "structure_is_from": "Alexandria"}, {"formula": "Au", "share_of_atoms": 0.4}], "energy_above_that_mixture_meV_per_atom": 1}, "notes_on_the_results": {"notes": ["Learned potentials relaxed some other structures of this formula and put them higher, and DFT didn't calculate them, so one may still be lower. The nearest is in space group R-3m, and is estimated to lie about 25 meV per atom higher.", "The relaxed crystal is itself among the listed phases, one from Alexandria.", "No lower state came from starting with parallel spins."]}, "run_times": {"relaxation_and_ground_state": ["The learned potential PET-MAD, first guess at the structure, which DFT may not use (5 atoms): 8 s on 4 vCPUs (AMD EPYC).", "r²SCAN single point, 5 runs (5 atoms): from 4 s (400 k-points, light settings) to 10 s (1,152 k-points) on 4 vCPUs (AMD EPYC), summing to 36 s.", "r²SCAN relaxation (5 atoms, 484 k-points, 9 steps): 15 s on 4 vCPUs (AMD EPYC).", "r²SCAN single point with band energies (5 atoms, 675 k-points, bands at 245 k-points): 16 s on 4 vCPUs (AMD EPYC).", "r²SCAN single point with density of states (5 atoms, 200 k-points, 1,600-point k-mesh for the density of states): 6 s on 4 vCPUs (AMD EPYC).", "r²SCAN+SOC single point with density of states (5 atoms, 200 k-points, 1,600-point k-mesh for the density of states): 10 s on 16 vCPUs (AMD EPYC).", "Together these used 8.1 vCPU-minutes."]}}